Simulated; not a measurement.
{"material": "amorphous Si₄₅Ba₃₀B₁₈La₇ oxide", "nominal_atomic_percent": {"B": 6.99, "Ba": 11.65, "La": 2.72, "O": 61.17, "Si": 17.48}, "how_its_cells_were_made": "The learned potential PET-MAD-S 1.6 cooled 6 melts of about 102 atoms (starting temperature 4000 to 4500 K) at 110 to 120 K/ps, with its pressure corrected to DFT's, to 45% of their starting temperature, and then to 300 K in a few ps. VASP, in r²SCAN+rVV10 without spin, then relaxed each glass's atoms and volume at 0 K. Springs kept the hot anions from pairing. So fast a quench leaves more disorder than a real glass has, and the composition may really crystallise or unmix.", "caution": "Some of these results are doubtful; see the notes after them.", "cell": "Number 4 of 6. One cell's values scatter about the glass's.", "atoms_in_the_cell": {"B": 8, "Ba": 12, "La": 2, "O": 63, "Si": 18}, "structure": {"method": "A learned potential's quench, last relaxed in r²SCAN+rVV10 by our DFT code.", "cubic_cell_side_angstrom": 11.543, "positions_angstrom": {"B": [[5.38, 3.16, 8.04], [9.22, 10.49, 0.35], [8.94, 8.32, 4.66], [3.19, 0.56, 0.81], [6.9, 0.71, 5.02], [4.76, 11.17, 5.43], [11.1, 9.86, 1.91], [10.15, 8.09, 9.86]], "Ba": [[6.77, 6.45, 10.31], [10.14, 3.38, 8.11], [2.1, 10.92, 3.45], [9.47, 6.93, 1.74], [4.3, 2.92, 3.68], [7.14, 8.73, 7.3], [8.91, 1.61, 2.4], [0.46, 7.17, 6.32], [0.83, 2.86, 0.68], [4.63, 11.0, 9.18], [2.33, 6.87, 2.73], [10.19, 11.15, 5.21]], "La": [[6.42, 10.12, 2.59], [1.31, 9.22, 11.13]], "O": [[8.99, 3.94, 4.37], [3.66, 0.72, 5.55], [11.1, 8.96, 9.28], [9.59, 2.56, 0.23], [10.93, 7.2, 10.71], [5.88, 2.22, 8.91], [2.26, 2.81, 5.91], [4.37, 10.07, 6.36], [10.99, 3.67, 2.69], [2.83, 6.53, 9.09], [8.28, 4.99, 0.72], [6.82, 1.53, 11.19], [7.67, 11.42, 4.3], [9.35, 10.96, 10.61], [3.98, 5.57, 4.24], [10.33, 9.67, 0.72], [9.34, 1.85, 5.96], [4.8, 10.76, 4.09], [7.6, 6.27, 7.78], [6.34, 6.51, 3.37], [8.25, 10.79, 1.2], [5.99, 0.27, 5.95], [1.15, 5.21, 10.65], [2.78, 9.18, 9.34], [0.58, 1.27, 4.46], [5.2, 3.24, 0.82], [0.59, 11.28, 8.94], [8.46, 8.63, 3.55], [2.98, 4.38, 1.76], [6.08, 1.12, 2.14], [3.12, 7.88, 7.04], [10.22, 4.69, 10.5], [4.71, 8.27, 2.27], [6.17, 5.37, 5.66], [4.54, 2.75, 7.05], [4.4, 0.75, 0.06], [7.89, 3.69, 10.02], [10.9, 10.91, 2.71], [9.41, 8.21, 5.82], [2.67, 1.17, 8.05], [11.43, 3.76, 5.4], [2.38, 11.09, 0.41], [7.02, 7.78, 1.13], [3.74, 4.85, 10.81], [5.14, 7.79, 5.35], [7.13, 10.6, 9.05], [10.82, 5.98, 4.07], [2.93, 1.38, 1.84], [5.11, 8.08, 8.87], [8.41, 1.35, 9.07], [9.63, 10.8, 8.05], [5.18, 5.85, 1.12], [2.59, 8.63, 4.68], [8.87, 8.05, 9.71], [11.3, 5.82, 8.4], [7.83, 3.79, 6.77], [0.59, 8.95, 2.0], [0.71, 2.32, 9.58], [5.75, 4.46, 8.13], [7.01, 2.13, 4.8], [0.15, 9.73, 6.78], [0.31, 1.63, 7.06], [2.5, 7.2, 0.09]], "Si": [[3.29, 1.81, 6.67], [7.26, 2.21, 9.81], [0.7, 2.34, 5.6], [3.53, 7.94, 8.63], [8.56, 11.25, 9.24], [1.07, 1.25, 8.5], [2.59, 5.99, 10.58], [4.23, 4.56, 0.8], [11.31, 5.76, 9.97], [5.32, 6.31, 4.64], [3.77, 8.65, 5.75], [5.6, 1.66, 0.73], [8.99, 3.95, 11.31], [8.31, 2.92, 5.45], [11.16, 10.19, 8.19], [5.8, 7.13, 1.95], [6.87, 5.08, 7.08], [10.6, 4.39, 4.06]]}}, "density": {"method": "The volume that VASP's r²SCAN+rVV10 gave after the learned potential's quench.", "known_error": "It was 4% from the measured density (root mean square) in 45 oxide glasses and dense films.", "g_per_cm3": 3.81}, "thermal_conductivity": {"method": "Calculated by the harmonic theory of Allen and Feldman, in r²SCAN+rVV10 without spin, by our plane-wave PAW DFT code. That relaxed the cell's atoms again at its volume, to 0.003 eV/Å, and found its force constants by perturbation theory, at 500 eV and Γ. They were interpolated to 4×4×4 wavevectors, with the long-ranged forces of the Born charges. A mode's diffusivity sums its couplings to the others by the heat flux, and we gave that sum's delta function a Gaussian's standard deviation of 1.2 meV, which is four spacings of the lower half of the modes. The modes have Bose–Einstein statistics, and the structure is frozen at every temperature. Anharmonicity, the long free paths of sound waves, any electrons' heat and a film's interfaces are left out.", "known_error": "It usually reads low, and it failed its check on films. For about 55 bulk oxide glasses at room temperature, it gave a median 0.8 of the measured value, and 0.65 to 1.1 for eight in ten. About a quarter of those were measured as diffusivities, which we multiplied by our own heat capacities. For 19 oxide and nitride films the median was 0.8 too, but that range was 0.5 to 1.6, and it predicted the changes between one laboratory's films no better than assuming none. In–Zn and In–Ga–Zn oxides read 0.45 to 0.75, and no oxide of Hf or Zr could be checked. Other temperatures are nearly unchecked, and the cold values can be much lower still, as Si₃N₄'s was at 100 K.", "at_300_k_w_per_m_k": 0.52, "along_x_y_and_z_at_300_k_w_per_m_k": [0.53, 0.53, 0.501], "by_temperature_w_per_m_k": {"100 K": 0.313, "150 K": 0.395, "200 K": 0.451, "250 K": 0.49, "300 K": 0.52, "400 K": 0.562, "500 K": 0.588, "600 K": 0.606}}, "dielectric_response": {"method": "Perturbation theory in r²SCAN+rVV10 by our DFT code, on a shifted 2×2×2 mesh, with the ions' part from the harmonic modes at Γ. One soft mode can dominate that part in a cell.", "known_error": "These weren't themselves checked against measurements. In 356 oxide cells both constants were a median 2% above those of a method in VASP, whose static constant erred by about 25% against measured oxides. That one was 1.6 to 1.8 times too high for five of nine films with much La or Zr, and only 0.4 to 0.6 of the four highest measured constants, those of Nb₂O₅, SrTa₂O₆, LaLuO₃ and a bismuth borate.", "electronic_dielectric_constant": 2.72, "static_dielectric_constant": 8.8, "mean_born_charges_e": {"B": 2.12, "Ba": 2.64, "La": 3.94, "O": -1.8, "Si": 3.14}}, "notes_on_the_results": {"caution": ["In this cell, as last relaxed in r²SCAN+rVV10 by our DFT code, boron has only two neighbours within 2 Å at 1 of 8 sites. The learned potential's fast quench often leaves such atoms, which a real glass needn't have. In r²SCAN+rVV10, cells with them typically have a harmonic mode at 1,800 to 2,100 cm⁻¹, which cells without them lack."]}, "run_times": ["r²SCAN+rVV10 relaxation, perturbation theory with a field and Allen–Feldman sums in our DFT code (103 atoms): 529 s on 16 vCPUs (AMD EPYC)."]}